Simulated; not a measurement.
{"formula": "Rb3Y3PuTe8", "space_group": "R-3m", "property": "relaxed structure and formation energy", "method": {"name": "r²SCAN+rVV10", "program": "dft", "known_error": "On compounds of Pa to Cm in our tests, with or without rVV10, it missed over 50 measured formation enthalpies by 0.07 to 0.08 eV per atom and 147 volumes by 2.2% on average."}, "notes": ["A learned potential took the relaxation's first steps, and DFT finished it. No distortion of lower symmetry was looked for, except any that an order of spins or orbitals brings, so the crystal may be unstable against one.", "The values with spin–orbit coupling rest on a further run, with no atom moved and the spins started along c. All the others leave it out. With Pa to Cm we haven't tested the coupling's effect on the formation energy against measurement, and it can differ much between functionals and between programs.", "The hull is built from a list of measured and predicted phases of these elements, in the same method. Most of those were relaxed by a learned potential and then loosely by DFT, which in a few left the potential's cell as it was.", "In our tests the cohesive energies of 22 transition metals missed by 0.4 eV per atom on average, and a compound carries its elements' errors in proportion.", "In our tests the cohesive energies of Th to Cm missed by up to 1 eV per atom.", "The density takes Pu's mass number as 244.", "A label such as Te1 counts that element's sites, in the structure's order.", "The formation energy is relative to bcc Rb, hcp Y (ferromagnetic in r²SCAN+rVV10, unlike the real metal; the moments lower that metal by about 40 meV per Y atom), distorted δ-Pu (not its usual form, antiferromagnetic in r²SCAN+rVV10, unlike the real metal) and trigonal Te.", "Our list of phases has no other structure of this formula, so none was compared.", "A partly filled 5f shell has several states in r²SCAN, and a calculation can end in one that is up to 0.1 eV per atom above the lowest, with another gap and another ranking of the magnetic orders.", "The moments on plutonium are the spins alone, without the orbital moment, which opposes the spin and is usually as large or larger. The real moments on plutonium, and their order, may be quite different, or they may vanish. With five 5f electrons plutonium's real moment is about 1 μB at most, and with six it is zero, so a larger spin here doesn't mean a larger real moment.", "Plutonium has no stable isotope, so this crystal is radioactive.", "Its gap is called direct or indirect in the zone of the magnetic cell, which is twice as large as the crystal's primitive cell and folds its bands.", "Its band edges weren't searched for again with spin–orbit coupling, so its gap with that may be too wide. Its two gaps alone don't show whether spin–orbit coupling has inverted the bands.", "With spin–orbit coupling a gap in r²SCAN+rVV10 is usually too narrow, unless the bands are inverted, so it needn't be nearer the real one than the gap without.", "r²SCAN+rVV10 can choose the wrong magnetic order, or give one to a crystal that really has none."], "caution": "Some of these results are doubtful; see the notes after them.", "values": {"formation_energy_eV_per_atom": -1.531, "energy_above_hull_meV_per_atom": 44, "cohesive_energy_eV_per_atom": 4.15, "band_gap_eV": 0.39, "gap_is_direct": false, "least_direct_gap_eV": 0.47, "density_g_per_cm3": 5.09, "volume_Å3_per_atom": 38.92, "magnetic_order": "antiferromagnetic", "kind_of_order_is_decided_in_this_method": false, "net_moment_μB_per_formula_unit": 0.0, "formation_energy_with_spin_orbit_eV_per_atom": -1.529, "band_gap_with_spin_orbit_eV": 0.21, "dimensions_of_bonding": 3, "is_polar": false, "nearest_neighbours_Å": {"Y–Te": 3.08, "Pu–Te": 3.09, "Rb–Te": 3.62}, "neighbours": {"Rb": "6 Te (2 at 3.62 and 4 at 3.63 Å) [RbTe₆ octahedron, angles 76 to 104°]", "Y": "6 Te (4 at 3.08 and 2 at 3.09 Å) [YTe₆ octahedron]", "Pu": "6 Te at 3.09 Å [PuTe₆ octahedron]", "Te1": "3 Y at 3.09 Å and 3 Rb at 3.62 Å", "Te2": "2 Y at 3.08 Å, 1 Pu at 3.09 Å and 2 Rb at 3.63 Å"}, "lowest_mixture_of_other_formulas": [{"formula": "RbYTe2", "space_group": "R-3m", "share_of_atoms": 0.8, "formation_energy_eV_per_atom": -1.66, "structure_is_by_analogy": true}, {"formula": "PuTe2", "space_group": "P4/nmm", "share_of_atoms": 0.2, "formation_energy_eV_per_atom": -1.239, "structure_is_from": "the Materials Project"}], "energy_above_that_mixture_meV_per_atom": 44}, "structure": {"cell": {"a": 8.873, "c": 25.683}, "sites": [["Rb", "9d", 0.5, 0, 0.5], ["Y", "9e", 0.5, 0, 0], ["Pu", "3a", 0, 0, 0], ["Te", "6c", 0, 0, 0.266], ["Te", "18h", 0.167, 0.833, 0.0668]], "relaxed_in": "r²SCAN+rVV10", "before_relaxation": {"source": "a calculated one from the Alexandria database", "space_group": "R-3m", "cell": {"a": 8.947, "c": 26.145}, "sites": [["Rb", "9d", 0.5, 0, 0.5], ["Y", "9e", 0.5, 0, 0], ["Pu", "3a", 0, 0, 0], ["Te", "6c", 0, 0, 0.2668], ["Te", "18h", 0.1666, 0.8334, 0.0655]]}}, "notes_on_the_results": {"notes": ["Its opposed spins lie so far apart that its lead over parallel ones probably comes from another filling of the orbitals, and not from their coupling, so the kind of order isn't decided.", "Through its 6 Te, Y shares edges with 4 Y and 2 Pu. Through its 6 Te, Pu shares edges with 6 Y. That count leaves out Rb.", "In its magnetic order, a distortion strains the crystal by up to 0.3%, which is averaged out in the structure that is given.", "In r²SCAN+rVV10, a gap as narrow as this crystal's is often half the real one, or less."]}, "run_times": {"relaxation_and_ground_state": ["The learned potential PET-OMat, first guess at the structure, which DFT may not use (15 atoms): 11 s on 4 vCPUs (AMD EPYC).", "r²SCAN+rVV10 single point, 4 runs (15 atoms, spin-polarised): from 8.2 min (16 k-points) to 12 min (36 k-points, light settings) on 4 vCPUs (Intel Xeon), summing to 44 min.", "r²SCAN+rVV10 single point, 5 runs (spin-polarised): from 84 s (30 atoms, 16 k-points, light settings) to 5.3 min (15 atoms, 128 k-points) on 16 vCPUs (Intel Xeon), summing to 15 min.", "r²SCAN+rVV10 relaxation, 5 runs (spin-polarised): from 3.4 min (15 atoms, 108 k-points, 2 steps) to 12 min (30 atoms, 18 k-points, 6 steps) on 16 vCPUs (Intel Xeon), summing to 39 min.", "r²SCAN+rVV10 single point with band energies, 3 runs (30 atoms, spin-polarised): from 3.3 min (12 k-points, bands at 11 k-points) to 11 min (36 k-points, bands at 46 k-points) on 16 vCPUs (Intel Xeon), summing to 22 min.", "r²SCAN+rVV10+SOC single point with band energies (30 atoms, 12 k-points, bands at 11 k-points): 26 min on 16 vCPUs (Intel Xeon).", "Together these used 30 vCPU-hours."]}}